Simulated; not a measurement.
{"formula": "Fe6V12O35", "space_group": "P1", "property": "magnetic ground state among collinear orders", "method": {"name": "r²SCAN+U (U = 2.5 eV on Fe and 1 eV on V)", "program": "dft", "known_error": "On oxides and halides with a U in our tests, it told rightly whether a magnet has a net moment or is an antiferromagnet in 158 of 184, missed measured ordered moments by 0.3 μB on average, and gave an order to 10 of 11 that really have none. Its competing phases and elements may have used any of our builds. Put on one zero, their energies agreed within 0.13 meV per atom in nine of ten, but about one magnetic run in fifty ended in another state."}, "notes": ["The moments are spins alone, and a site's is that within a sphere whose radius is about 0.4 of its atom's shortest bond.", "A label such as Fe1 counts that element's sites, in the structure's order.", "In our tests on oxides, the gap in r²SCAN with a U missed measured ones by 0.5 eV on average, and was about as often too wide as too narrow."], "caution": "Some of these results are doubtful; see the notes after them.", "values": {"magnetic_order": "antiferromagnetic", "kind_of_order_is_decided_in_this_method": false, "net_moment_μB_per_formula_unit": 0.0, "site_moments_μB": {"Fe1": [3.97, -3.97], "Fe2": [3.91, -3.91], "Fe3": [3.91, -3.91], "Fe4": [3.37, -3.37], "Fe5": [3.42, -3.42], "Fe6": [3.41, -3.41], "V1": [0.04, -0.04], "V2": [0.74, -0.74], "V6": [0.06, -0.06], "V7": [0.83, -0.83], "V8": [0.71, -0.71], "V9": [0.04, -0.04], "V10": [1.37, -1.37], "O1": [0.05, -0.05], "O2": [0.07, -0.07], "O5": [0.07, -0.07], "O7": [0.04, -0.04], "O9": [0.09, -0.09], "O14": [0.04, -0.04], "O16": [0.05, -0.05], "O18": [0.04, -0.04], "O20": [0.16, -0.16], "O26": [0.08, -0.08], "O28": [0.03, -0.03], "O34": [0.07, -0.07], "O35": [0.09, -0.09]}, "list_of_orders": [{"order": "spins opposed in none of the Fe3–Fe4 pairs at 3.06 Å, none of the Fe1–Fe5 pairs at 3.07 Å, none of the Fe4–V10 pairs at 3.10 Å, all of the Fe2–Fe6 pairs at 3.11 Å, all of the Fe2–V8 pairs at 3.33 Å, none of the V10–V7 pairs at 3.60 Å, all of the Fe4–V8 pairs at 3.74 Å and all of the Fe2–Fe3 pairs at 3.79 Å", "energy_meV_per_magnetic_atom": -15.1}, {"order": "the ground state's order (spins opposed in all of the Fe3–Fe4 pairs at 3.06 Å, none of the Fe1–Fe5 pairs at 3.07 Å, none of the Fe4–V10 pairs at 3.10 Å, all of the Fe2–Fe6 pairs at 3.11 Å, all of the Fe2–V8 pairs at 3.33 Å, none of the V10–V7 pairs at 3.60 Å, all of the Fe4–V8 pairs at 3.74 Å and all of the Fe2–Fe3 pairs at 3.79 Å)", "energy_meV_per_magnetic_atom": -15.0}, {"order": "spins opposed in none of the Fe3–Fe4 pairs at 3.06 Å, none of the Fe1–Fe5 pairs at 3.07 Å, all of the Fe4–V10 pairs at 3.10 Å, all of the Fe2–Fe6 pairs at 3.11 Å, all of the Fe2–V8 pairs at 3.33 Å, none of the V10–V7 pairs at 3.60 Å, none of the Fe4–V8 pairs at 3.74 Å and all of the Fe2–Fe3 pairs at 3.79 Å", "energy_meV_per_magnetic_atom": -14.8}, {"order": "spins opposed in none of the Fe3–Fe4 pairs at 3.06 Å, all of the Fe1–Fe5 pairs at 3.07 Å, none of the Fe4–V10 pairs at 3.10 Å, all of the Fe2–Fe6 pairs at 3.11 Å, all of the Fe2–V8 pairs at 3.33 Å, all of the V10–V7 pairs at 3.60 Å, all of the Fe4–V8 pairs at 3.74 Å and all of the Fe2–Fe3 pairs at 3.79 Å", "energy_meV_per_magnetic_atom": -0.9}, {"order": "parallel spins", "energy_meV_per_magnetic_atom": 0}]}, "structure": {"cell": {"a": 6.604, "b": 9.468, "c": 10.186, "alpha": 98.64, "beta": 94.05, "gamma": 101.66}, "sites": [["Fe", "1a", 0, 0, 0], ["Fe", "1a", 0.0743, 0.6351, 0.5925], ["Fe", "1a", 0.1325, 0.6985, 0.968], ["Fe", "1a", 0.4451, 0.6831, 0.2012], ["Fe", "1a", 0.6943, 0.0444, 0.7766], ["Fe", "1a", 0.8923, 0.346, 0.3935], ["V", "1a", 0.0063, 0.4088, 0.7617], ["V", "1a", 0.07, 0.0663, 0.3634], ["V", "1a", 0.0771, 0.3727, 0.0844], ["V", "1a", 0.1761, 1.0007, 0.6894], ["V", "1a", 0.4101, 0.3948, 0.479], ["V", "1a", 0.5016, 0.0114, 0.0826], ["V", "1a", 0.5147, 0.3223, 0.8066], ["V", "1a", 0.5789, 0.7534, 0.5704], ["V", "1a", 0.5806, 0.9792, 0.4078], ["V", "1a", 0.5856, 0.3876, 0.1659], ["V", "1a", 0.6253, 0.6965, 0.883], ["V", "1a", 0.9549, 0.6908, 0.2811], ["O", "1a", 0.0215, 0.5869, 0.3933], ["O", "1a", 0.0224, 0.4795, 0.9647], ["O", "1a", 0.047, 0.0395, 0.197], ["O", "1a", 0.09, 0.6163, 0.7817], ["O", "1a", 0.0969, 0.2103, 0.0061], ["O", "1a", 0.0933, 0.0769, 0.5663], ["O", "1a", 0.1384, 0.7074, 0.1684], ["O", "1a", 0.181, 0.2813, 0.3998], ["O", "1a", 0.2261, 0.8341, 0.6223], ["O", "1a", 0.22, 0.3456, 0.7763], ["O", "1a", 0.2593, 0.9206, 0.9925], ["O", "1a", 0.3136, 0.4553, 0.1729], ["O", "1a", 0.3686, 0.0446, 0.3986], ["O", "1a", 0.3658, 0.5694, 0.5461], ["O", "1a", 0.4097, 0.112, 0.7727], ["O", "1a", 0.4334, 0.682, 0.9915], ["O", "1a", 0.4935, 0.3204, 0.6029], ["O", "1a", 0.4797, 0.1765, 0.1529], ["O", "1a", 0.5017, 0.777, 0.3916], ["O", "1a", 0.5493, 0.3542, 0.9756], ["O", "1a", 0.5606, 0.9167, 0.2049], ["O", "1a", 0.568, 0.7977, 0.7655], ["O", "1a", 0.5965, 0.3986, 0.3655], ["O", "1a", 0.6448, 0.9649, 0.5793], ["O", "1a", 0.6371, 0.5316, 0.8051], ["O", "1a", 0.7009, 0.026, 0.9784], ["O", "1a", 0.7134, 0.5993, 0.1949], ["O", "1a", 0.7953, 0.6936, 0.5771], ["O", "1a", 0.7886, 0.2737, 0.78], ["O", "1a", 0.7995, 0.1159, 0.3895], ["O", "1a", 0.8725, 0.779, 0.9697], ["O", "1a", 0.8809, 0.3508, 0.1891], ["O", "1a", 0.9452, 0.8575, 0.3616], ["O", "1a", 0.9566, 0.4213, 0.5913], ["O", "1a", 0.9861, 0.987, 0.799]], "relaxed_in": "r²SCAN+U (U = 2.5 eV on Fe and 1 eV on V)", "starting_structure": "a calculated one from the Materials Project"}, "ground_state": {"method": "r²SCAN+U", "program": "dft", "energy_above_hull_meV_per_atom": 3}, "notes_on_the_results": {"notes": ["By their coarse meshes of k-points, the list's energies can be several meV off.", "The magnetic order is undecided, since the lowest states are too close to rank with confidence. One of them has a net moment of 14.0 μB per formula unit, and the values are for another. Spins are opposed in all of the Fe3–Fe4 pairs at 3.08 Å and in none of the Fe5–V7 pairs at 3.08 Å. The pairs that O bridges at over 140° are V–O–V at 3.60 Å (179°), all parallel; Fe–O–V at 3.64 to 3.73 Å (146 to 176°), 1/3 opposed; and Fe–O–Fe at 3.76 Å (152°), all opposed.", "This is the lowest state found from 109 collinear starts. The list's distances and energies, per magnetic atom, are from rougher runs with fewer k-points, on the structure relaxed from parallel spins. With the two compared states relaxed and with the full k-points, this state lies 16.0 meV per magnetic atom below parallel spins. The order that is lowest in the list has no final run to set against this one, so the pattern of the opposed spins is in doubt. The list leaves out further states, from −13.5 up. The atoms that count as magnetic here are all of the Fe and 1/3 of the V.", "The electrons with a U may settle in several states, and this is the lowest that a search found in this cell."]}}